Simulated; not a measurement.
{"formula": "Co2Ga", "space_group": "I4/mmm", "property": "relaxed structure and formation energy", "method": {"name": "r²SCAN", "program": "dft", "known_error": "On magnetic metals in our tests, it missed measured formation enthalpies by 0.08 eV per atom and volumes by 2% on average. Its competing phases and elements may have used any of our builds. Put on one zero, their energies agreed within 0.13 meV per atom in nine of ten, but about one magnetic run in fifty ended in another state."}, "notes": ["A learned potential took the relaxation's first steps, and DFT finished it. No distortion of lower symmetry was looked for, except any that an order of spins or orbitals brings, so the crystal may be unstable against one.", "The hull is built from a list of measured and predicted phases of these elements, in the same method. Most of those were relaxed by a learned potential and then loosely by DFT, which in a few left the potential's cell as it was.", "In our tests the cohesive energies of 22 transition metals missed by 0.4 eV per atom on average, and a compound carries its elements' errors in proportion.", "The states at the Fermi level are averaged over about 0.1 eV.", "The formation energy is relative to ferromagnetic fcc Co (lower in r²SCAN than its usual form) and α-Ga.", "r²SCAN puts the magnetic metals Cr, Fe and Co too low in energy beside many of their compounds, so one that has been made can seem unstable, most of all where that element is among its competing phases. In our tests, the formation energies of CoSb, Co₂P, Zr₂Co, HfCo₂, FeGe, FeSi and Cr₃Si lay about 0.1 to 0.2 eV per atom above measured ones, but those of Pt's alloys with Cr or Fe (CrPt₃, FePt, FePt₃ and Fe₃Pt) lay about as far below.", "r²SCAN can give a metal moments that are too large, or that the real one lacks, and can choose the wrong order."], "structure": {"cell": {"a": 2.902, "c": 8.36}, "sites": [["Co", "4e", 0, 0, 0.3259], ["Ga", "2a", 0, 0, 0]], "relaxed_in": "r²SCAN", "before_relaxation": {"source": "a calculated one from the Alexandria database", "space_group": "I4/mmm", "cell": {"a": 2.834, "c": 8.833}, "sites": [["Co", "4e", 0, 0, 0.3307], ["Ga", "2a", 0, 0, 0]]}}, "values": {"formation_energy_eV_per_atom": -0.067, "energy_above_hull_meV_per_atom": 59, "cohesive_energy_eV_per_atom": 4.16, "band_gap_eV": 0.0, "states_at_fermi_level_per_eV_per_atom": 0.69, "unenhanced_sommerfeld_coefficient_mJ_per_K2_per_mol_of_atoms": 1.62, "density_g_per_cm3": 8.85, "volume_Å3_per_atom": 11.73, "magnetic_order": "ferromagnetic", "kind_of_order_is_decided_in_this_method": true, "net_moment_μB_per_formula_unit": 3.24, "dimensions_of_bonding": 3, "is_polar": false, "nearest_neighbours_Å": {"Co–Co": 2.41, "Co–Ga": 2.52}, "neighbours": {"Co": "9 Co (4 at 2.41, 4 at 2.90 and 1 at 2.91 Å) and 5 Ga (4 at 2.52 and 1 at 2.72 Å)", "Ga": "10 Co (8 at 2.52 and 2 at 2.72 Å) and 4 Ga at 2.90 Å"}, "lowest_mixture_of_other_formulas": [{"formula": "CoGa", "space_group": "Pm-3m", "share_of_atoms": 0.667, "formation_energy_eV_per_atom": -0.189, "structure_is_from": "the Materials Project"}, {"formula": "Co", "share_of_atoms": 0.333}], "energy_above_that_mixture_meV_per_atom": 59}, "notes_on_the_results": {"notes": ["Another structure of this formula, one built by analogy with a form of Ni₂Ga, in space group Cmcm, lies 85 meV per atom above the crystal."]}, "run_times": {"relaxation_and_ground_state": ["The learned potential PET-OMat, first guess at the structure, which DFT may not use (3 atoms): 9 s on 4 vCPUs (Intel Xeon).", "r²SCAN single point, 15 runs: from 5 s (3 atoms, 243 k-points, spin-polarised) to 22 s (12 atoms, 400 k-points, spin-polarised, light settings) on 4 vCPUs (AMD EPYC), summing to 3.0 min.", "r²SCAN single point (12 atoms, 432 k-points, spin-polarised, light settings): 10 s on 16 vCPUs (AMD EPYC).", "r²SCAN relaxation, 4 runs (spin-polarised): from 13 s (3 atoms, 972 k-points, 5 steps) to 30 s (6 atoms, 486 k-points, 12 steps) on 4 vCPUs (AMD EPYC), summing to 89 s.", "r²SCAN relaxation, 4 runs (spin-polarised): from 7 s (6 atoms, 588 k-points, 4 steps) to 15 s (3 atoms, 6,561 k-points, 5 steps) on 16 vCPUs (AMD EPYC), summing to 42 s.", "r²SCAN single point (3 atoms, 1,200 k-points, spin-polarised, light settings): 1.9 min on 4 vCPUs (AMD EPYC).", "r²SCAN single point with band energies (3 atoms, 6,561 k-points, bands at 545 k-points, spin-polarised): 10 s on 16 vCPUs (AMD EPYC).", "Together these used 43 vCPU-minutes."]}}